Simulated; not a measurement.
{"formula": "Ba2ScInTe5", "space_group": "Cmc2_1", "property": "relaxed structure and formation energy", "method": {"name": "r²SCAN+rVV10", "program": "dft"}, "notes": ["A learned potential took the relaxation's first steps, and DFT finished it. No distortion of lower symmetry was looked for, except any that an order of spins or orbitals brings, so the crystal may be unstable against one.", "The values with spin–orbit coupling rest on a further run, with no atom moved. All the others leave it out.", "The hull is built from a list of measured and predicted phases of these elements, in the same method. Most of those were relaxed by a learned potential and then loosely by DFT, which in a few left the potential's cell as it was.", "In our tests the cohesive energies of 22 transition metals missed by 0.4 eV per atom on average, and a compound carries its elements' errors in proportion.", "A label such as Ba1 counts that element's sites, in the structure's order.", "The formation energy is relative to bcc Ba, hcp Sc (ferromagnetic in r²SCAN+rVV10, unlike the real metal; the moments lower that metal by about 40 meV per Sc atom), fcc In and trigonal Te.", "Our list of phases has no other structure of this formula, so none was compared.", "Without spin–orbit coupling, a narrow gap in r²SCAN+rVV10 of a compound of Sb, Te, Hg or Tl can be too wide as well as too narrow.", "With spin–orbit coupling a gap in r²SCAN+rVV10 is usually too narrow, so it needn't be nearer the real one than the gap without."], "values": {"formation_energy_eV_per_atom": -1.485, "energy_above_hull_meV_per_atom": 5, "cohesive_energy_eV_per_atom": 4.13, "band_gap_eV": 1.16, "gap_is_direct": true, "least_direct_gap_eV": 1.16, "density_g_per_cm3": 5.63, "volume_Å3_per_atom": 35.16, "magnetic_order": "none", "formation_energy_with_spin_orbit_eV_per_atom": -1.479, "band_gap_with_spin_orbit_eV": 0.92, "least_direct_gap_with_spin_orbit_eV": 0.92, "dimensions_of_bonding": 3, "is_polar": true, "nearest_neighbours_Å": {"In–Te": 2.72, "Sc–Te": 2.84, "Ba–Te": 3.46}, "neighbours": {"Ba1": "8 Te at 3.46 to 3.94 Å", "Ba2": "8 Te at 3.48 to 3.99 Å", "Sc": "6 Te at 2.84 to 3.19 Å [ScTe₆ octahedron, uneven bonds, angles 83 to 99°]", "In": "4 Te (1 at 2.72, 2 at 2.80 and 1 at 2.87 Å) [InTe₄, with angles of 99, 102, 106 and 121°]", "Te1": "2 In at 2.80 Å (106° apart), 1 Sc at 3.19 Å and 2 Ba at 3.94 and 3.99 Å", "Te2": "2 Sc at 2.93 Å (99° apart) and 3 Ba (1 at 3.46 and 2 at 3.52 Å)", "Te3": "1 In at 2.87 Å, 2 Sc at 3.07 Å and 3 Ba (1 at 3.59 and 2 at 3.76 Å)", "Te4": "1 Sc at 2.84 Å and 4 Ba (2 at 3.46 and 2 at 3.49 Å)", "Te5": "1 In at 2.72 Å and 4 Ba (2 at 3.48 and 2 at 3.53 Å)"}, "shortest_distances_of_other_pairs_Å": {"Sc–In": 3.98}, "lowest_mixture_of_other_formulas": [{"formula": "BaIn2Te4", "space_group": "Cccm", "share_of_atoms": 0.389, "formation_energy_eV_per_atom": -0.959, "structure_is_from": "the Materials Project"}, {"formula": "BaSc2Te4", "space_group": "Pnma", "share_of_atoms": 0.389, "formation_energy_eV_per_atom": -1.666, "structure_is_from": "the Materials Project"}, {"formula": "BaTe", "space_group": "Fm-3m", "share_of_atoms": 0.222, "formation_energy_eV_per_atom": -2.114, "structure_is_from": "the Materials Project"}], "energy_above_that_mixture_meV_per_atom": 5}, "structure": {"cell": {"a": 4.477, "b": 20.053, "c": 14.099}, "sites": [["Ba", "4a", 0, 0.1203, 0], ["Ba", "4a", 0, 0.1328, 0.3715], ["Sc", "4a", 0, 0.2104, 0.6654], ["In", "4a", 0, 0.443, 0.2494], ["Te", "4a", 0, 0.0533, 0.6306], ["Te", "4a", 0, 0.2915, 0.031], ["Te", "4a", 0, 0.3071, 0.3124], ["Te", "4a", 0, 0.3516, 0.6831], ["Te", "4a", 0, 0.4955, 0.9216]], "relaxed_in": "r²SCAN+rVV10", "before_relaxation": {"source": "a calculated one from the Alexandria database", "space_group": "Cmc2_1", "cell": {"a": 4.52, "b": 20.388, "c": 14.224}, "sites": [["Ba", "4a", 0, 0.121, 0], ["Ba", "4a", 0, 0.1327, 0.3713], ["Sc", "4a", 0, 0.2105, 0.6646], ["In", "4a", 0, 0.4417, 0.2477], ["Te", "4a", 0, 0.0557, 0.6277], ["Te", "4a", 0, 0.2913, 0.0308], ["Te", "4a", 0, 0.3068, 0.3109], ["Te", "4a", 0, 0.35, 0.6827], ["Te", "4a", 0, 0.4962, 0.9202]]}}, "notes_on_the_results": {"notes": ["Through its 8 Te, Ba1 shares faces with 3 Ba, edges with 3 Ba, 3 Sc and 2 In, and corners with 4 Ba, 3 Sc and 2 In. Through its 8 Te, Ba2 shares faces with 3 Ba and 1 Sc, edges with 3 Ba and 2 Sc, and corners with 4 Ba, 2 Sc and 5 In. Through its 6 Te, Sc shares a face with 1 Ba, edges with 5 Ba, 2 Sc and 2 In, and corners with 5 Ba. Through its 4 Te, In shares edges with 2 Ba and 2 Sc, and corners with 7 Ba and 2 In (In–Te–In 106°).", "No moments survive from a start with parallel spins.", "The band gap is direct, at Γ."], "on_the_method": {"known_error": "On compounds with a large volume per atom in our tests, it missed measured formation enthalpies by 0.06 eV per atom and volumes by 1.7% on average. Its competing phases and elements may have used any of our builds. Put on one zero, their energies agreed within 0.13 meV per atom in nine of ten, but about one magnetic run in fifty ended in another state."}}, "run_times": {"relaxation_and_ground_state": ["The learned potential PET-MAD, first guess at the structure, which DFT may not use (18 atoms): 12 s on 4 vCPUs (AMD EPYC).", "r²SCAN+rVV10 single point, 2 runs (18 atoms): 16 s (10 k-points) and 50 s (20 k-points, spin-polarised) on 4 vCPUs (AMD EPYC).", "r²SCAN+rVV10 relaxation, 2 runs (18 atoms): 24 s (20 k-points, 6 steps) and 29 s (81 k-points, 4 steps) on 16 vCPUs (AMD EPYC).", "r²SCAN+rVV10 single point with band energies, 2 runs (18 atoms, 20 k-points): 16 s (bands at 9 k-points) and 22 s (bands at 26 k-points) on 16 vCPUs (AMD EPYC).", "r²SCAN+rVV10+SOC single point with band energies, 2 runs (18 atoms, 10 k-points): 28 s (bands at 8 k-points) and 41 s (with a search for the band edges over many further k-points) on 16 vCPUs (AMD EPYC).", "Together these used 48 vCPU-minutes."]}}